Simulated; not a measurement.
{"formula": "Cs2LiMnO4", "space_group": "Cmc2_1", "property": "a calculation that gave no result", "of": {"calculation": "magnetocrystalline anisotropy", "settings": {"functional": "r2SCAN", "self-consistent": false}}, "method": {"name": "magnetocrystalline anisotropy, for the crystal as relaxed in r²SCAN+U (U = 1.7 eV on Mn)", "program": "dft"}, "notes": ["The remaining notes are on the crystal's structure and ground state.", "In our tests on oxides, the gap in r²SCAN with a U missed measured ones by 0.5 eV on average, and was about as often too wide as too narrow.", "r²SCAN+U can choose the wrong magnetic order, or give one to a crystal that really has none."], "caution": "The crystal's structure or ground state is in some doubt; see the notes after the results.", "structure": {"cell": {"a": 5.985, "b": 12.121, "c": 8.179}, "sites": [["Cs", "4a", 0, 0.0707, 0], ["Cs", "4a", 0, 0.3934, 0.1406], ["Li", "4a", 0, 0.2079, 0.4192], ["Mn", "4a", 0, 0.3017, 0.7005], ["O", "4a", 0, 0.1647, 0.6525], ["O", "4a", 0, 0.3611, 0.5121], ["O", "8b", 0.2339, 0.3366, 0.8036]], "relaxed_in": "r²SCAN+U (U = 1.7 eV on Mn)", "starting_structure": "a calculated one from the Materials Project"}, "ground_state": {"method": "r²SCAN+U", "program": "dft", "energy_above_hull_meV_per_atom": 0, "magnetic_order": "antiferromagnetic", "kind_of_order_is_decided_in_this_method": false}, "notes_on_the_results": {"notes": ["The anisotropy is not settled, since the spins' response to spin–orbit coupling comes out unstable in second variation. Self-consistent runs, which don't need that response, weren't made. An unstable response may be the method's fault, or the calculated collinear order may be no minimum.", "The remaining notes are on the crystal's structure and ground state.", "The magnetic order is undecided, since the lowest states are too close to rank with confidence.", "The gap depends on the order: in r²SCAN+U and on the same k-points, another state, with a net moment of 2.0 μB per formula unit, has a gap that is 0.06 eV narrower."]}, "run_times": {"this_calculation": ["r²SCAN single point with force-theorem magnetic anisotropy, stopped by an error, 3 runs (16 atoms, 45 k-points, spin-polarised): 39 to 55 s each on 16 vCPUs (AMD EPYC), summing to 2.3 min.", "r²SCAN single point (16 atoms, 45 k-points, spin-polarised): 50 s on 4 vCPUs (AMD EPYC).", "pymatgen, Ewald sums of magnetic dipoles: 2 s on 4 vCPUs (AMD EPYC).", "Together these used 41 vCPU-minutes."]}}